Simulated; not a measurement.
{"fragment": "Al(CH3)2Cl", "formula": "AlC2H6Cl", "covered_by": "Al*, 4 in the cell, or 3.9 a nm²", "face": "IrAl(110)", "about": "Part of a network of reactions for the thermal atomic layer deposition of IrAl on itself. The slab was cut from the crystal at rev-vdW-DF2's lattice (a = 3.006 Å), and is 6.5 Å thick, with its lowest 50% of atoms held and Al and Ir outermost. In rev-vdW-DF2 it had the lowest surface energy, by only 1 to 3%, of 8 endings of 5 low-index faces that aren't polar, each in its smallest cell, at chemical potentials midway between those of the film's equilibria with its two neighbouring solids. In rev-vdW-DF2's tests of this slab with Cl, CO and an adatom, a finer k-mesh than the energies' moved an energy of adsorption by up to 0.04 eV (2.2%), a wider cell (where the site was the same) by 0.02 eV (1.0%), and more held layers by 0.08 eV (4.1%), where the percentages are of those energies' mean size.", "method": "Plane-wave PAW DFT in our DFT code. rev-vdW-DF2 made the structures and vibrations, from starts that learned potentials proposed, and r²SCAN+rVV10, optB88-vdW and RPBE are single points on those structures. optB88-vdW is close kin to rev-vdW-DF2, so their agreement shows little. RPBE has no dispersion, so it binds large fragments too weakly, to the slab and to each other. A star marks what is adsorbed. Energies are electronic, with no zero-point energy unless they say so. PET-MAD ran with D3 dispersion. The slab is Al32Ir32, with its lowest 32 atoms held, in a cell of 1.02 nm² by 25 Å, with a dipole correction. Its k-mesh is 2×2 shifted for structures and 3×3 for energies, which are extrapolated from a Gaussian smearing of 0.2 eV. Each energy had a search for lower electronic states. rev-vdW-DF2's also tested for a magnet, and the other methods have spin only where it found one. In a bond or a structure the slab's atoms are marked (s) and the layer's (l), and z is from the slab's highest atom under the layer alone. Atoms count as bonded within 1.22 times the sum of their covalent radii plus 0.1 Å, and hollows of different stacking aren't told apart. Wavenumbers are with the slab held still, so by the reduced mass the stretch of a bond to one of its atoms is too low, by up to about half where that atom is much the lighter. The layer is held still too, so the stretch of a heavy atom's bond to one of its light atoms can be several times too low. The layer serves as the surface. Its atoms stay near their places in the lowest arrangement found in which all touch the slab, and none of the slab's moves by over about 1.8 Å. Each energy is taken against that layer alone. Whatever the equation names is added to the whole layer. Whether such a layer would form, or last at a process's temperature, isn't tested here.", "the_layer_alone_in_rev-vdW-DF2": {"copies_by_their_bonds": {"Al to 2 Al and 2 Ir": 4}}, "known_errors": ["Against 9 binding energies of H, O and small molecules on Ru, Rh and Ir, derived from measurements, the mean absolute error was 0.33 eV (29% of the mean size) in rev-vdW-DF2, 0.49 (43%) in r²SCAN+rVV10, 0.33 (29%) in optB88-vdW and 0.29 (25%) in RPBE. In rev-vdW-DF2, all of them were too strong. RPBE's error is mostly that of NH₃ and two alkanes, which it binds too weakly or not at all. In rev-vdW-DF2, 7 differences between them of over 0.2 eV (0.61 on average) were 25% off, and 100% had the right sign. So rev-vdW-DF2 missed our pass mark (0.2 eV and 25%, with differences under 50% off and 85% right in sign). Trends between faces are barely tested. No measured case had a halogen, a precursor or a large ligand, or was on Mo or a compound.", "In all 26 whole reactions that were checked against tabulated enthalpies (of metal halides, carbonyls and RuO₄), all four methods put the way from the gaseous precursor to the film too far uphill, by a mean 1.6 to 1.9 eV a molecule (47% to 57% of the mean size). Their spread doesn't show this error, and how it's shared among the steps is unknown.", "That check is of clean faces. Among spectators only two values were checked, water's binding among O on Ru and CO's barrier to burning among O on Rh (with 0.44 of a layer, against the measured 0.5), and the mean absolute error was 0.18 eV (20% of the mean size) in rev-vdW-DF2, 0.33 (37%) in r²SCAN+rVV10, 0.18 (21%) in optB88-vdW and 0.27 (30%) in RPBE. These are too few for a pass.", "A lower arrangement may exist. A fragment that is no step's reactant has seldom had such a start.", "Of 161 random states and tops on covered faces, a search twice as long from another seed found one lower by over 0.1 eV for 29 (18%), by 1.12 eV at most, and only a higher one for 25. It found one for 1 of the 2 that had none.", "In 14 random cases with no spin in the narrower cells, VASP's r²SCAN+rVV10 gave the saddles' heights over their two ends within 0.008 eV of this program's on average (1.0% of their mean size), and 0.04 eV at worst."], "search": "The learned potential PET-MAD relaxed 112 starts, and then 64 changes to the lowest. The starts brought the free molecule down onto the layer, and as that could bond its centre to the surface, 48 more were docked. Another learned potential relaxed the lowest again, with more starts. DFT relaxed 5 of the proposed structures.", "reaction": "Al(CH3)2Cl(g) → Al(CH3)2Cl*", "its_energy_eV": {"covered": {"rev-vdW-DF2": -1.73, "r²SCAN+rVV10": -1.98, "optB88-vdW": -1.83, "RPBE": -1.28, "range": "0.70 eV, 41% of their mean size (0.25 eV without RPBE)", "signs": "agree"}, "clean": {"rev-vdW-DF2": -1.93, "r²SCAN+rVV10": -2.2, "optB88-vdW": -1.87, "RPBE": -0.87}}, "rise_from_the_clean_face_eV": {"rev-vdW-DF2": 0.19, "r²SCAN+rVV10": 0.22, "optB88-vdW": 0.04, "RPBE": -0.41, "range": "0.63 eV, 293% of their mean size (0.18 eV without RPBE)", "signs": "differ, but only by RPBE's"}, "in_rev-vdW-DF2": {"bonded": "Al to 1 Al; Cl to 1 Al", "bonded_on_the_clean_face": "Al to 2 Al and 2 Ir; C to 1 Ir; Cl to 1 Al", "bonds_to_the_slab_Å": {"Al1–Al(l)": [2.64], "Cl10–Al(l)": [2.2]}, "own_bonds_Å": {"Al1–C2": 1.98, "Al1–C6": 1.97, "Al1–Cl10": 2.6}, "bader_charge_e": -0.32, "bader_charges_e": {"Al1": 2.01, "C2": -0.7, "C6": -0.71, "Cl10": -0.86}, "work_function_eV": {"the_layer_alone": 4.16, "with_it": 4.54}, "structure_Å": "Al1 0.00 0.00 4.09; C2 1.42 1.38 4.07; H3 2.06 1.31 4.97; H4 0.97 2.39 4.06; H5 2.06 1.29 3.18; C6 -0.88 -0.59 5.75; H7 -0.15 -0.74 6.56; H8 -1.44 -1.53 5.61; H9 -1.60 0.17 6.09; Cl10 1.54 -2.08 3.83; Al(l) -1.26 0.02 1.77; Al(l) 1.95 -2.28 1.67"}, "doubts": ["Some of these results are doubtful; see the notes after them."], "notes_on_the_results": {"doubts": ["On PET-MAD 70 of 112 starts of Al(CH3)2Cl* broke up, so it may split as it lands. Its state is only the lowest that stayed whole."]}, "run_times": ["a search for a fragment's layers with the learned potential PET-MAD (84 atoms): 885 s on 16 vCPUs (AMD EPYC).", "anneals by molecular dynamics, and relaxations with a learned potential, and not DFT (68 atoms): 103 s on one shared H100.", "relaxations with a learned potential, and not DFT, 2 runs (68 to 78 atoms): 1 to 31 s each on one shared H100.", "rev-vdW-DF2 relaxation of a slab in our DFT code, 10 runs (68 to 78 atoms): 31 to 413 s each on 16 vCPUs (AMD EPYC, Intel Xeon).", "rev-vdW-DF2 single point on a slab in our DFT code, with a search for lower electronic states, 4 runs (68 to 78 atoms): 30 to 231 s each on 16 vCPUs (AMD EPYC, Intel Xeon).", "a search for a fragment's poses with the learned potential PET-MAD (78 atoms): 638 s on 16 vCPUs (AMD EPYC).", "r²SCAN+rVV10 single point on a slab in our DFT code, with a search for lower electronic states, 2 runs (68 to 78 atoms): 103 to 124 s each on 16 vCPUs (AMD EPYC).", "optB88-vdW single point on a slab in our DFT code, with a search for lower electronic states, 2 runs (68 to 78 atoms): 35 to 75 s each on 16 vCPUs (AMD EPYC, Intel Xeon).", "RPBE single point on a slab in our DFT code, with a search for lower electronic states, 2 runs (68 to 78 atoms): 22 to 27 s each on 16 vCPUs (AMD EPYC).", "rev-vdW-DF2 force constants of an adsorbate by finite differences in our DFT code, 2 runs (78 atoms): 306 to 1,029 s each on 16 vCPUs (AMD EPYC, Intel Xeon)."]}